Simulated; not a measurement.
{"formula": "Li4PbNiO6", "space_group": "C2", "property": "spin–orbit splittings at the band edges", "method": {"name": "r²SCAN with spin–orbit coupling", "program": "dft", "known_error": "In our tests on 11 semiconductors with no atom heavier than tellurium, r²SCAN's split-off energies were typically 5% under the measured ones (in Carrier and Wei, arXiv:cond-mat/0403409), while its gaps are usually too narrow, and its spin splittings have had only one test against measurement (Sakano et al., arXiv:1205.3005)."}, "notes": ["The bands, and so the gap, were made self-consistent with spin–orbit coupling, with no atom moved.", "Coordinates of k are in the reciprocal axes of the conventional cell.", "The remaining notes are on the crystal's structure and ground state.", "In a compound of low-spin Fe, Co or Ni without moments, the gap in r²SCAN+U can be too wide as well as too narrow."], "values": {"r²SCAN_gap_without_the_coupling_eV": 1.77, "r²SCAN_gap_with_the_coupling_eV": 1.76, "valence_top_at": "zone-boundary point k = (0.5, 0.5, −0.5)", "conduction_bottom_at": "zone-boundary point k = (0, 1, 0.5)", "valence_spin_splitting_meV": 0, "valence_spin_splitting_coefficient_α_eV_Å": "under 0.05", "conduction_spin_splitting_meV": 0, "conduction_spin_splitting_coefficient_α_eV_Å": "under 0.05"}, "structure": {"cell": {"a": 5.163, "b": 9.159, "c": 5.076, "beta": 107.96}, "sites": [["Li", "2a", 0, 0, 0], ["Li", "2a", 0, 0.2773, 0], ["Li", "2a", 0, 0.6135, 0], ["Li", "2b", 0, 0.4675, 0.5], ["Pb", "2b", 0, 0.8016, 0.5], ["Ni", "2b", 0, 0.1314, 0.5], ["O", "4c", 0.2162, 0.276, 0.7323], ["O", "4c", 0.2292, 0.1318, 0.274], ["O", "4c", 0.2185, 0.9855, 0.7326]], "relaxed_in": "r²SCAN+U (U = 2.4 eV on Ni)", "starting_structure": "a calculated one from the Open Quantum Materials Database"}, "ground_state": {"method": "r²SCAN+U", "program": "dft", "energy_above_hull_meV_per_atom": 26, "magnetic_order": "none"}, "notes_on_the_results": {"notes": ["Without the coupling, neither edge is a threefold level that lies clear of the other bands, so no split-off energy is given.", "Spins at the valence edge: the band's two branches lie within 1 meV of each other. Near the zone-boundary point k = (0.5, 0.5, −0.5) they have no splitting that is linear in k, or one with a coefficient under 0.05 eV Å. The fit gives about 0.026, which is too small to be resolved here.", "Spins at the conduction edge: the band's two branches lie within 1 meV of each other. Near the zone-boundary point k = (0, 1, 0.5) they have no splitting that is linear in k, or one with a coefficient under 0.05 eV Å. The fit gives about 0.017, which is too small to be resolved here."]}, "run_times": {"this_property": ["r²SCAN single point, 2 runs (12 atoms): 11 s (100 k-points) and 26 s (320 k-points) on 4 vCPUs (Intel Xeon).", "r²SCAN single point with band energies (12 atoms, 100 k-points, bands at 150 k-points): 11 s on 16 vCPUs (Intel Xeon).", "r²SCAN single point with band energies (12 atoms, 100 k-points, bands at 36 k-points): 18 s on 4 vCPUs (Intel Xeon).", "r²SCAN+SOC single point with band energies (12 atoms, 100 k-points, with a search for the band edges over many further k-points): 25 s on 16 vCPUs (Intel Xeon).", "Together these used 13 vCPU-minutes."]}}